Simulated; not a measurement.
{"formula": "Y2PSe", "space_group": "R-3m", "property": "optical response and colour of a metal", "method": {"name": "r²SCAN", "program": "dft", "known_error": "In our tests on 21 metals, its reflectance near 633 nm missed the measured one by 4 percentage points in the median, but by 19 to 28 in copper, TiN and AuAl₂, and in an earlier test by 38 in VN."}, "notes": ["The spectrum is that of independent particles, without local fields or spin–orbit coupling. The free electrons' damping isn't calculated, but taken as 0.1 eV. The transitions between bands are smeared by 0.1 eV, and their lifetimes, which would smooth peaks and dips, are left out.", "A reflectance is a flat surface's at normal incidence, and the colour is that of its mirror reflection in daylight. They and ε are means over polarisations. The film is free-standing and has that mean ε, and the sunlight is AM1.5G. The sphere is far smaller than the wavelength, and a value for a range is a mean over photon energy. The dip is the lowest clear local minimum from 390 to 750 nm, and its place is only rough.", "The lowest plasmon is taken as the first energy at which ε₁ rises through zero with an ε₂ under 2, or under 5 if that zero is sharp. The strongest peak of energy loss can lie far higher."], "structure": {"cell": {"a": 4.024, "c": 20.064}, "sites": [["Y", "6c", 0, 0, 0.2572], ["P", "3a", 0, 0, 0], ["Se", "3b", 0, 0, 0.5]], "relaxed_in": "r²SCAN", "starting_structure": "a calculated one from the Alexandria database"}, "values": {"unscreened_plasma_energy_of_free_electrons_eV": 4.58, "least_unscreened_plasma_energy_over_polarisations_eV": 3.84, "polarisation_of_plasmon_and_onset": "across c", "lowest_plasmon_eV": 1.8, "interband_onset_eV": null, "width_of_clear_window_above_plasmon_eV": 0.45, "reflectance_percent": {"450 nm": 24, "550 nm": 16, "633 nm": 9, "650 nm": 9}, "permittivity_at_633_nm": {"ε1": 1.9, "ε2": 1.7}, "dip_in_reflectance": {"wavelength_nm": 640, "reflectance_percent": 9}, "interband_ε2": {"0.5 eV": 5.1, "0.75 eV": 1.6, "1 eV": 1.1, "1.25 eV": 8.2, "1.5 eV": 3.1, "2 eV": 1.4, "3 eV": 5.2, "5 eV": 7.9}, "colour_CIELAB": {"L*": 46, "a*": -8, "b*": -18, "C*": 19}, "sunlight_absorbed_by_an_opaque_piece_percent": 56, "daylight_through_a_10_nm_film_percent": 79, "width_of_hyperbolic_range_eV": 0.14, "absorption_of_a_small_sphere_in_water_um2_per_um3": {"400 to 700 nm": 9.3, "700 to 1350 nm": 25}, "mean_interband_ε2_from_800_to_2500_nm": 3.6}, "ground_state": {"method": "r²SCAN", "program": "dft", "energy_above_hull_meV_per_atom": 0, "magnetic_order": "none"}, "notes_on_the_results": {"notes": ["The free electrons' plasma energy is 4.58 eV (4.9 across c and 3.8 along c). The plasmon is given for light polarised across c, where the crystal conducts best. With the transitions between bands, the lowest plasmon lies at 1.80 eV, where that polarisation's ε₁ rises through zero and ε₂, with the free electrons' part, is 1.1. By axis, the lowest plasmons are: 1.80 eV across c and 0.94 eV along c.", "Up to 8 eV, the mean ε₂ of the transitions between bands has local peaks of 8.4 at 1.2 eV and 8.7 at 5.4 eV. For light polarised across c, the ε₂ of the transitions between bands is already over 1 at 0.3 eV, the lowest energy that is looked at, so no onset is given. But it falls under 1 higher up. Counting only energies below 5 eV, it stays there longest from 1.58 eV, and that stretch ends at 2.25 eV. It stays under 1 from the plasmon up to 2.25 eV, which is a clear window of 0.45 eV.", "At 633 nm, by axis, ε is 1.7 + 1.0i across c and 2.4 + 3.1i along c. Depending on the polarisation, it reflects 5% across c and 16% along c, a contrast of 11 points.", "Between 0.5 and 5 eV, a small sphere of it in water absorbs with its most prominent peak at 1.56 eV, where its cross-section for each volume is 74 μm² per μm³ and ε is −3.3 + 1.7i for the polarisation that absorbs most. The sphere's plasmon needs ε₁ near −3.5 and a small ε₂.", "From 0.97 eV to 1.11 eV the crystal is hyperbolic: ε₁ is negative for one polarisation and positive for another, and in both larger in size than ε₂. The loss matters least at 1.04 eV, where ε is −15 + 3.3i across c and 8.0 + 4.1i along c. Its lower end is set by the positive ε₁, and just beyond it ε is 1.6 + 2.1i along c. Its upper end is set by the positive ε₁, and just beyond it ε is 12 + 12i along c."]}, "run_times": {"this_property": ["r²SCAN single point with independent-particle optics (4 atoms, 784 k-points, 37 empty bands, k·p interpolation between the k-points): 5.7 min on 4 vCPUs (AMD EPYC)."]}}